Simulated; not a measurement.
{"formula": "Zr6Rh7Ga16", "space_group": "Fm-3m", "property": "orbital make-up of the electronic states", "method": {"name": "r²SCAN, with Löwdin's projections of the states", "program": "our DFT code", "known_error": "In our tests on 61 crystals, our DFT code and VASP agreed within 0.05 eV on a centre and 1 point on a share nine times in ten, but another choice of orbitals often changes a share by 10 to 60% of itself, and typically moves a centre by 0.1 eV, or by 0.3 for an early metal's d and 0.7 for a metal's p."}, "notes": ["Our DFT code projects the states on free atoms' orbitals, made orthogonal by Löwdin's method, and our own script averages over energy, so counts and shares are approximate.", "A shell's centre is the mean energy of the middle 80% of its filled states, over all its element's atoms, and its marks are the means around their 10% and 90% points. Its count includes its share of the bonds, so a formally empty shell has one too.", "Energies are from the Fermi level, and states are counted down to −12 eV, or −17 for Zr 4d, Ga 4s and Ga 4p. A shell may have gaps between its marks, so its centre is a mean and needn't be a level. Weight in a distant band can pull a mark far out, and the centre too.", "Densities of states are of both spins, and are converged to about 5%, except beside narrow peaks and in dips. Those at the Fermi level are averaged over about 0.1 eV, so beside a steep edge they take in its tail.", "The rest of the states lies in shells that aren't named, such as most elements' outer s, or in no orbital, as between the atoms. Most metals' empty p shells aren't projected on, so their neighbours' counts and shares take in part of that weight."], "values": {"filled_shells": {"Zr 4d": {"electrons_per_atom": 3.1, "centre_eV": -1.94, "lower_mark_eV": -6.0, "upper_mark_eV": -0.2}, "Rh 4d": {"electrons_per_atom": 8.4, "centre_eV": -2.8, "lower_mark_eV": -5.0, "upper_mark_eV": -1.1}, "Ga 4s": {"electrons_per_atom": 1.0, "centre_eV": -7.13, "lower_mark_eV": -9.8, "upper_mark_eV": -3.3}, "Ga 4p": {"electrons_per_atom": 2.1, "centre_eV": -3.61, "lower_mark_eV": -8.0, "upper_mark_eV": -0.7}}, "states_at_the_fermi_level_per_eV_per_atom": 0.56, "mean_states_per_eV_per_atom_in_ranges_from_the_fermi_level": {"−1.5 to 0 eV": 0.61, "−0.3 to 0 eV": 0.65, "0 to 0.3 eV": 0.36, "0 to 1.5 eV": 0.29}, "shares_at_the_fermi_level_percent": {"Zr 4d": 43, "Ga 4p": 23, "Rh 4d": 23, "Ga 4s": 7, "the rest": 4}, "states_at_the_fermi_level_per_eV_per_atom_of_its_element": {"Zr 4d": 1.18, "Rh 4d": 0.53, "Ga 4s": 0.072, "Ga 4p": 0.23}}, "structure": {"cell": {"a": 12.305}, "sites": [["Zr", "24e", 0.3028, 0, 0], ["Rh", "4a", 0, 0, 0], ["Rh", "24d", 0, 0.25, 0.25], ["Ga", "32f", 0.123, 0.123, 0.123], ["Ga", "32f", 0.3445, 0.3445, 0.3445]], "relaxed_in": "r²SCAN", "starting_structure": "a calculated one from the Materials Project"}, "ground_state": {"method": "r²SCAN", "program": "our DFT code", "energy_above_hull_meV_per_atom": 40, "magnetic_order": "none"}, "notes_on_the_results": {"notes": ["Within 1.5 eV of the Fermi level the density of states, per eV and atom and averaged over about 0.1 eV, is highest (0.77) at −0.30 eV. Within 1.5 eV of the Fermi level it is lowest (0.17) at +0.30 eV."]}, "run_times": {"this_property": ["Our DFT code, r²SCAN single point with density of states (29 atoms, 5×5×5 k-mesh, 10×10×10 k-mesh for the density of states): 53 s on 16 vCPUs (AMD EPYC)."]}}